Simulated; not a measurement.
{"formula": "PbWO4", "space_group": "I4_1/a", "property": "relaxed structure and ground state", "method": {"name": "r²SCAN", "program": "ABINIT 10.8.3", "in_general": "The crystal is relaxed with density functional theory in ABINIT, a plane-wave PAW code, using r²SCAN, a meta-GGA functional, with spin. DFT starts from a learned potential's guess (PET-MAD or PET-OMat) where that lies near the starting structure, and from the starting structure too where the guess goes far. A few collinear magnetic orders are tried wherever a moment survives, and the relaxation keeps the starting symmetry unless such an order lowers it. All this is at 0 K, for perfectly ordered crystals, without zero-point energy, spin–orbit coupling, a Hubbard U or long-range dispersion forces. ABINIT's PAW files are the JTH set, which was made with PBE.", "caveats": ["Spin–orbit coupling, which is left out, may narrow this gap. In our tests on 186 insulators with lead, pooled over methods from PBE and r²SCAN to hybrids and G₀W₀, it took 0.3 eV off the gap in the median, and up to 1.4.", "With this program's PAW files, the formation energies of some oxides, nitrides and fluorides lay 0.04 to 0.07 eV per atom from another program's in tests."]}, "structure": {"origin_choice": 2, "cell": {"a": 5.486, "c": 12.036}, "sites": [["Pb", "4a", 0, 0.25, 0.125], ["W", "4b", 0, 0.25, 0.625], ["O", "16f", 0.1414, 0.0181, 0.7074]], "relaxed_in": "r²SCAN", "starting_structure": "a measured one from the Crystallography Open Database", "before_relaxation": {"space_group": "I4_1/a", "origin_choice": 2, "cell": {"a": 5.432, "c": 12.048}, "sites": [["Pb", "4a", 0, 0.25, 0.125], ["W", "4b", 0, 0.25, 0.625], ["O", "16f", 0.1416, 0.0158, 0.7092]]}}, "values": {"volume_Å3_per_atom": 15.09, "density_g_per_cm3": 8.34, "formation_energy_eV_per_atom": -2.067, "band_gap_eV": 3.65, "least_direct_gap_eV": 3.76, "magnetic_order": "none"}, "measured": ["Measured at 290 K: a = 5.432 Å and c = 12.048 Å (Chipaux et al., Journal of Alloys and Compounds, 2001; COD 9009813). The relaxed volume is 1.9% larger. In the measured cell, the relaxed fractional coordinates put every atom within 0.03 Å of its measured place."], "notes_on_the_results": {"notes": ["Relaxed PbWO₄: space group I4_1/a, 12 atoms in the primitive cell, 15.09 Å³ per atom, 8.34 g/cm³", "Neighbours: Pb has 8 O (4 at 2.61 and 4 at 2.65 Å) [PbO₈ triangular dodecahedron]. W has 4 O at 1.79 Å [WO₄ tetrahedron]. O has 1 W at 1.79 Å and 2 Pb at 2.61 and 2.65 Å. The shortest Pb–W distance is 3.88 Å.", "Formation energy: −2.067 eV per atom, from fcc Pb (space group Fm-3m), bcc W (space group Im-3m) and O₂ molecules.", "Magnetism: no moments survive from a start with parallel spins.", "Band gap (r²SCAN): 3.65 eV, indirect, from a point near k = (0.33, 0.39, 0) to a point near k = (0.48, 0.02, 0). The least direct gap is 3.76 eV, at a point near k = (0.46, 0.01, 0). Spin–orbit coupling, which is left out, may narrow this gap. In our tests on 186 insulators with lead, pooled over methods from PBE and r²SCAN to hybrids and G₀W₀, it took 0.3 eV off the gap in the median, and up to 1.4. Here k is in the reciprocal axes of the conventional cell."]}, "run_times": {"this_calculation": ["ABINIT, r²SCAN single point (12 atoms, 32 k-points, spin-polarised, light settings): 2.1 min on 16 vCPUs (AMD EPYC).", "The learned potential PET-OMat, finite-difference Hessian to precondition DFT's relaxation, 2 runs (12 atoms): 9 to 10 s each on 4 vCPUs (AMD EPYC).", "ABINIT, r²SCAN relaxation, 2 runs (12 atoms): 8.7 min (32 k-points, 5 steps) and 11 min (128 k-points, 3 steps) on 16 vCPUs.", "ABINIT, r²SCAN single point with band energies (12 atoms, 75 k-points, bands at 86 k-points): 4.0 min on 16 vCPUs (Intel Xeon).", "Together these used 6.9 vCPU-hours."]}}